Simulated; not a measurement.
{"formula": "Ni3Te2", "space_group": "P2_1/m", "property": "orbital make-up of the electronic states", "method": {"name": "r²SCAN, with Löwdin's projections of the states", "program": "our DFT code", "known_error": "In our tests on 61 crystals, our DFT code and VASP agreed within 0.05 eV on a centre and 1 point on a share nine times in ten, but another choice of orbitals often changes a share by 10 to 60% of itself, and typically moves a centre by 0.1 eV, or by 0.3 for an early metal's d and 0.7 for a metal's p."}, "notes": ["Our DFT code projects the states on free atoms' orbitals, made orthogonal by Löwdin's method, and our own script averages over energy, so counts and shares are approximate.", "A shell's centre is the mean energy of the middle 80% of its filled states, over all its element's atoms, and its marks are the means around their 10% and 90% points. Its count includes its share of the bonds, so a formally empty shell has one too.", "Energies are from the Fermi level, and states are counted down to −12 eV, or −17 for Te 5s and Te 5p. A shell may have gaps between its marks, so its centre is a mean and needn't be a level. Weight in a distant band can pull a mark far out, and the centre too.", "Densities of states are of both spins, and are converged to about 5%, except beside narrow peaks and in dips. Those at the Fermi level are averaged over about 0.1 eV, so beside a steep edge they take in its tail.", "The rest of the states lies in shells that aren't named, such as most elements' outer s, or in no orbital, as between the atoms. Most metals' empty p shells aren't projected on, so their neighbours' counts and shares take in part of that weight.", "These states are calculated without spin–orbit coupling, which would split Te 5p.", "The remaining notes are on the crystal's structure and ground state.", "A real form can lie above another if it is made at high pressure or temperature. DFT can also misrank two forms, as r²SCAN puts rutile above anatase, and hcp Co above bcc."], "structure": {"cell": {"a": 6.075, "b": 3.787, "c": 7.534, "beta": 91.09}, "sites": [["Ni", "2e", 0.0096, 0.25, 0.3723], ["Ni", "2e", 0.2891, 0.25, 0.6338], ["Ni", "2e", 0.9915, 0.25, 0.8743], ["Te", "2e", 0.714, 0.25, 0.6169], ["Te", "2e", 0.7265, 0.25, 0.1221]], "relaxed_in": "r²SCAN", "starting_structure": "a measured one from the Crystallography Open Database"}, "values": {"filled_shells": {"Ni 3d": {"electrons_per_atom": 8.9, "centre_eV": -1.89, "lower_mark_eV": -3.8, "upper_mark_eV": -0.7}, "Te 5s": {"electrons_per_atom": 1.8, "centre_eV": -12.53, "lower_mark_eV": -13.6, "upper_mark_eV": -7.6}, "Te 5p": {"electrons_per_atom": 4.3, "centre_eV": -4.61, "lower_mark_eV": -6.8, "upper_mark_eV": -1.5}}, "states_at_the_fermi_level_per_eV_per_atom": 0.74, "mean_states_per_eV_per_atom_in_ranges_from_the_fermi_level": {"−1.5 to 0 eV": 1.59, "−0.3 to 0 eV": 1.05, "0 to 0.3 eV": 0.65, "0 to 1.5 eV": 0.5}, "shares_at_the_fermi_level_percent": {"Ni 3d": 69, "Te 5p": 25, "Te 5s": 1, "the rest": 5}, "states_at_the_fermi_level_per_eV_per_atom_of_its_element": {"Ni 3d": 0.85, "Te 5s": 0.023, "Te 5p": 0.46}}, "ground_state": {"method": "r²SCAN", "program": "our DFT code", "energy_above_hull_meV_per_atom": 13, "magnetic_order": "none"}, "notes_on_the_results": {"notes": ["Within 1.5 eV of the Fermi level the density of states, per eV and atom and averaged over about 0.1 eV, is highest (2.85) at −1.25 eV. It stays above half of that from −1.98 to −0.88 eV. Within 1.5 eV of the Fermi level it is lowest (0.30) at the upper end of that range.", "The remaining notes are on the crystal's structure and ground state.", "The crystal lies 13 meV per atom above another structure of this formula, one built by analogy with a form of Ni₃Se₂, in space group R32."]}, "run_times": {"this_property": ["Our DFT code, r²SCAN single point with density of states (10 atoms, 270 k-points, 1,683-point k-mesh for the density of states): 44 s on 16 vCPUs (Intel Xeon)."]}}